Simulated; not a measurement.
{"material": "amorphous Ti₀.₆Tb₀.₄O₁.₈ on GaN", "family": "amorphous insulators on GaN and silicon carbide", "design": {"channel": "GaN", "host": "Ti", "guest": "Tb", "share": 0.4, "nitrogen": 0}, "what": "one periodic stack of amorphous Ti₀.₆Tb₀.₄O₁.₈ and GaN(0001), with two interfaces", "formula": "Ga120Tb16Ti24H18N120O81", "method": "Quenched from the melt with the learned potential PET-MAD, and partly relaxed in r²SCAN (our DFT code) with the channel's inner planes held. The barriers use this stack's line-up, HSE06 edges for the channel, and dielectric-dependent PBE0 edges for the vibrating glass. The channel is two mirrored halves, whose backs are capped with hydrogen and face each other across a gap.", "check_against_measurements": {"summary": "Barriers for holes were compared with 18 photoemission values from three groups, mostly of simple oxides on GaN. A change of insulator within one group's values was 0.63 eV off, against 1.03 eV for predicting no change, but among the metal oxides alone it was hardly better than predicting no change. Barriers for electrons failed the same check (1.6 eV off, no better than no change), and oxynitrides, the interface's own dipole and the other properties are unchecked.", "properties": {"barrier for holes": {"bar": "missed, with an error in a change of 0.63 eV, where 0.5 was allowed and predicting no change gives 1.03", "least_change_taken_as_resolved": "0.65 eV"}}, "failed": {"barrier for electrons": "an error in a change of 1.63 eV, against a bar of 0.50 and 1.60 for predicting no change"}}, "known_limit": "Against 12 measured cases on GaN and SiC, ten of this method's conduction edges were within about 0.8 eV, as often high as low. MgO's was about 3 eV too low, and that of an oxide of Al and Ti 1.5 eV too high. So a change in the barrier for electrons between insulators was no better than predicting none. Where our DFT code holds a lanthanide's 4f shell in the core, it uses pslibrary's PAW files with an added f projector. That projector was set by agreement with VASP, so a repeat in VASP isn't wholly independent.", "caveats": ["The learned potential treated Tb as Y. DFT has Tb with its 4f shell in the core, so the edges leave out any 4f levels.", "By our own rule, a cell is partly crystallised if its cations' strongest Bragg peak is over half a perfect crystal's. Glassy ones have 0.15 to 0.4 of it, and some lie between.", "The hybrid's gaps of these glasses can miss those of real films by about 2 eV either way. Silica's is 9.9 eV against a measured 8.9 (Afanas'ev and Stesmans, 2000), and MgO's barriers on GaN are 2.3 eV for holes and 0.1 for electrons, against a measured 1.2 and 2.8 (Supardan and colleagues, 2019)."], "against_photoemission": "This very pair wasn't compared. In the check's TiO₂ on GaN, the insulator's conduction edge over the channel's valence edge is 0.53 eV above one group's measured value, and the barrier for holes is 0.34 eV above one group's measured value. This design may miss by another amount.", "quench_ps": 13.8, "partly_crystallised": false, "strongest_bragg_peak_of_the_cations": 0.258, "barriers_ev": {"electrons": 0.675, "holes": 1.317}, "r2scan_gap_at_one_k_point_ev": 2.419, "largest_force_left_ev_angstrom": 0.029, "structure_from_learned_potential": {"lattice_angstrom": [[9.567, 5.524, 0.0], [-9.567, 5.524, 0.0], [0.0, 0.0, 45.97]], "sites_fractional": [["Ga", 1.0, 0.5011, 0.612], ["Ga", 0.1613, 0.8295, 0.6091], ["Ga", 0.0006, 0.0007, 0.6092], ["Ga", 0.1645, 0.3329, 0.6106], ["Ga", 0.3364, 0.6716, 0.6123], ["Ga", 0.3324, 0.1671, 0.6102], ["Ga", 0.502, 0.5025, 0.612], ["Ga", 0.6671, 0.8341, 0.6096], ["Ga", 0.4991, 0.9995, 0.6091], ["Ga", 0.6657, 0.3353, 0.6097], ["Ga", 0.8316, 0.666, 0.6089], ["Ga", 0.8328, 0.1698, 0.6098], ["N", 0.1678, 0.6639, 0.5968], ["N", 0.3308, 0.9971, 0.5967], ["N", 0.1654, 0.1682, 0.596], ["N", 0.3339, 0.5023, 0.5984], ["N", 0.5004, 0.8339, 0.596], ["N", 0.501, 0.3371, 0.5962], ["N", 0.6656, 0.6671, 0.5958], ["N", 0.8328, 0.0028, 0.5968], ["N", 0.665, 0.1679, 0.596], ["N", 0.8346, 0.5004, 0.5965], ["N", 0.9968, 0.8326, 0.5947], ["N", 0.999, 0.3355, 0.5961], ["Ga", 0.167, 0.6657, 0.5544], ["Ga", 0.3326, 0.9995, 0.554], ["Ga", 0.1664, 0.1671, 0.5539], ["Ga", 0.3338, 0.5007, 0.555], ["Ga", 0.4997, 0.8329, 0.5538], ["Ga", 0.5002, 0.3343, 0.5541], ["Ga", 0.6661, 0.6661, 0.5538], ["Ga", 0.8332, 0.0004, 0.554], ["Ga", 0.6665, 0.1671, 0.5537], ["Ga", 0.8342, 0.4999, 0.554], ["Ga", 0.9993, 0.833, 0.5532], ["Ga", 1.0, 0.3341, 0.5541], ["N", 0.0, 0.5, 0.5399], ["N", 0.1667, 0.8333, 0.5399], ["N", 0.0, 0.0, 0.5399], ["N", 0.1667, 0.3333, 0.5399], ["N", 0.3333, 0.6667, 0.5399], ["N", 0.3333, 0.1667, 0.5399], ["N", 0.5, 0.5, 0.5399], ["N", 0.6667, 0.8333, 0.5399], ["N", 0.5, 0.0, 0.5399], ["N", 0.6667, 0.3333, 0.5399], ["N", 0.8333, 0.6667, 0.5399], ["N", 0.8333, 0.1667, 0.5399], ["Ga", 0.0, 0.5, 0.4973], ["Ga", 0.1667, 0.8333, 0.4973], ["Ga", 0.0, 0.0, 0.4973], ["Ga", 0.1667, 0.3333, 0.4973], ["Ga", 0.3333, 0.6667, 0.4973], ["Ga", 0.3333, 0.1667, 0.4973], ["Ga", 0.5, 0.5, 0.4973], ["Ga", 0.6667, 0.8333, 0.4973], ["Ga", 0.5, 0.0, 0.4973], ["Ga", 0.6667, 0.3333, 0.4973], ["Ga", 0.8333, 0.6667, 0.4973], ["Ga", 0.8333, 0.1667, 0.4973], ["N", 0.1667, 0.6667, 0.4834], ["N", 0.3333, 1.0, 0.4834], ["N", 0.1667, 0.1667, 0.4834], ["N", 0.3333, 0.5, 0.4834], ["N", 0.5, 0.8333, 0.4834], ["N", 0.5, 0.3333, 0.4834], ["N", 0.6667, 0.6667, 0.4834], ["N", 0.8333, 1.0, 0.4834], ["N", 0.6667, 0.1667, 0.4834], ["N", 0.8333, 0.5, 0.4834], ["N", 0.0, 0.8333, 0.4834], ["N", 1.0, 0.3333, 0.4834], ["Ga", 0.1667, 0.6667, 0.4409], ["Ga", 0.3333, 1.0, 0.4409], ["Ga", 0.1667, 0.1667, 0.4409], ["Ga", 0.3333, 0.5, 0.4409], ["Ga", 0.5, 0.8333, 0.4409], ["Ga", 0.5, 0.3333, 0.4409], ["Ga", 0.6667, 0.6667, 0.4409], ["Ga", 0.8333, 1.0, 0.4409], ["Ga", 0.6667, 0.1667, 0.4409], ["Ga", 0.8333, 0.5, 0.4409], ["Ga", 0.0, 0.8333, 0.4409], ["Ga", 1.0, 0.3333, 0.4409], ["N", 0.0, 0.5, 0.4269], ["N", 0.1667, 0.8333, 0.4269], ["N", 0.0, 0.0, 0.4269], ["N", 0.1667, 0.3333, 0.4269], ["N", 0.3333, 0.6667, 0.4269], ["N", 0.3333, 0.1667, 0.4269], ["N", 0.5, 0.5, 0.4269], ["N", 0.6667, 0.8333, 0.4269], ["N", 0.5, 0.0, 0.4269], ["N", 0.6667, 0.3333, 0.4269], ["N", 0.8333, 0.6667, 0.4269], ["N", 0.8333, 0.1667, 0.4269], ["Ga", 0.0, 0.5, 0.3844], ["Ga", 0.1667, 0.8333, 0.3844], ["Ga", 0.0, 0.0, 0.3844], ["Ga", 0.1667, 0.3333, 0.3844], ["Ga", 0.3333, 0.6667, 0.3844], ["Ga", 0.3333, 0.1667, 0.3844], ["Ga", 0.5, 0.5, 0.3844], ["Ga", 0.6667, 0.8333, 0.3844], ["Ga", 0.5, 0.0, 0.3844], ["Ga", 0.6667, 0.3333, 0.3844], ["Ga", 0.8333, 0.6667, 0.3844], ["Ga", 0.8333, 0.1667, 0.3844], ["N", 0.1667, 0.6667, 0.3704], ["N", 0.3333, 1.0, 0.3704], ["N", 0.1667, 0.1667, 0.3704], ["N", 0.3333, 0.5, 0.3704], ["N", 0.5, 0.8333, 0.3704], ["N", 0.5, 0.3333, 0.3704], ["N", 0.6667, 0.6667, 0.3704], ["N", 0.8333, 1.0, 0.3704], ["N", 0.6667, 0.1667, 0.3704], ["N", 0.8333, 0.5, 0.3704], ["N", 0.0, 0.8333, 0.3704], ["N", 1.0, 0.3333, 0.3704], ["H", 0.3333, 1.0, 0.3482], ["H", 0.1667, 0.1667, 0.3482], ["H", 0.3333, 0.5, 0.3482], ["H", 0.5, 0.8333, 0.3482], ["H", 0.6667, 0.6667, 0.3482], ["H", 0.6667, 0.1667, 0.3482], ["H", 0.8333, 0.5, 0.3482], ["H", 0.0, 0.8333, 0.3482], ["H", 1.0, 0.3333, 0.3482], ["Ga", 0.0017, 0.4969, 0.9982], ["Ga", 0.1708, 0.8366, 0.9991], ["Ga", 0.0018, 0.0045, 0.9989], ["Ga", 0.1743, 0.336, 0.0021], ["Ga", 0.3342, 0.6648, 0.0022], ["Ga", 0.3353, 0.1721, 0.0018], ["Ga", 0.5018, 0.4987, 0.0006], ["Ga", 0.6658, 0.8279, 0.9987], ["Ga", 0.5086, 0.0013, 0.9989], ["Ga", 0.6651, 0.3283, 0.9979], ["Ga", 0.8362, 0.6627, 0.997], ["Ga", 0.8287, 0.1607, 0.0036], ["N", 0.1665, 0.6664, 0.0133], ["N", 0.3393, 0.0035, 0.0128], ["N", 0.1667, 0.166, 0.015], ["N", 0.3375, 0.5014, 0.0156], ["N", 0.5027, 0.8328, 0.0135], ["N", 0.5036, 0.3351, 0.0144], ["N", 0.6706, 0.6646, 0.013], ["N", 0.8304, 0.9923, 0.0144], ["N", 0.6656, 0.1665, 0.0153], ["N", 0.8349, 0.4971, 0.0125], ["N", 0.0017, 0.8344, 0.012], ["N", 0.0022, 0.3311, 0.0135], ["Ga", 0.1659, 0.6664, 0.0561], ["Ga", 0.3345, 0.0004, 0.0559], ["Ga", 0.1661, 0.1659, 0.057], ["Ga", 0.3345, 0.5003, 0.0574], ["Ga", 0.5014, 0.8343, 0.0563], ["Ga", 0.5014, 0.3341, 0.0565], ["Ga", 0.6681, 0.6669, 0.0558], ["Ga", 0.833, 0.9979, 0.0566], ["Ga", 0.6656, 0.167, 0.0569], ["Ga", 0.8332, 0.4995, 0.0553], ["Ga", 0.9999, 0.833, 0.0553], ["Ga", 0.0005, 0.3339, 0.0564], ["N", 0.0, 0.5, 0.0704], ["N", 0.1667, 0.8333, 0.0704], ["N", 0.0, 0.0, 0.0704], ["N", 0.1667, 0.3333, 0.0704], ["N", 0.3333, 0.6667, 0.0704], ["N", 0.3333, 0.1667, 0.0704], ["N", 0.5, 0.5, 0.0704], ["N", 0.6667, 0.8333, 0.0704], ["N", 0.5, 0.0, 0.0704], ["N", 0.6667, 0.3333, 0.0704], ["N", 0.8333, 0.6667, 0.0704], ["N", 0.8333, 0.1667, 0.0704], ["Ga", 0.0, 0.5, 0.113], ["Ga", 0.1667, 0.8333, 0.113], ["Ga", 0.0, 0.0, 0.113], ["Ga", 0.1667, 0.3333, 0.113], ["Ga", 0.3333, 0.6667, 0.113], ["Ga", 0.3333, 0.1667, 0.113], ["Ga", 0.5, 0.5, 0.113], ["Ga", 0.6667, 0.8333, 0.113], ["Ga", 0.5, 0.0, 0.113], ["Ga", 0.6667, 0.3333, 0.113], ["Ga", 0.8333, 0.6667, 0.113], ["Ga", 0.8333, 0.1667, 0.113], ["N", 0.1667, 0.6667, 0.1269], ["N", 0.3333, 1.0, 0.1269], ["N", 0.1667, 0.1667, 0.1269], ["N", 0.3333, 0.5, 0.1269], ["N", 0.5, 0.8333, 0.1269], ["N", 0.5, 0.3333, 0.1269], ["N", 0.6667, 0.6667, 0.1269], ["N", 0.8333, 1.0, 0.1269], ["N", 0.6667, 0.1667, 0.1269], ["N", 0.8333, 0.5, 0.1269], ["N", 0.0, 0.8333, 0.1269], ["N", 1.0, 0.3333, 0.1269], ["Ga", 0.1667, 0.6667, 0.1695], ["Ga", 0.3333, 1.0, 0.1695], ["Ga", 0.1667, 0.1667, 0.1695], ["Ga", 0.3333, 0.5, 0.1695], ["Ga", 0.5, 0.8333, 0.1695], ["Ga", 0.5, 0.3333, 0.1695], ["Ga", 0.6667, 0.6667, 0.1695], ["Ga", 0.8333, 1.0, 0.1695], ["Ga", 0.6667, 0.1667, 0.1695], ["Ga", 0.8333, 0.5, 0.1695], ["Ga", 0.0, 0.8333, 0.1695], ["Ga", 1.0, 0.3333, 0.1695], ["N", 0.0, 0.5, 0.1834], ["N", 0.1667, 0.8333, 0.1834], ["N", 0.0, 0.0, 0.1834], ["N", 0.1667, 0.3333, 0.1834], ["N", 0.3333, 0.6667, 0.1834], ["N", 0.3333, 0.1667, 0.1834], ["N", 0.5, 0.5, 0.1834], ["N", 0.6667, 0.8333, 0.1834], ["N", 0.5, 0.0, 0.1834], ["N", 0.6667, 0.3333, 0.1834], ["N", 0.8333, 0.6667, 0.1834], ["N", 0.8333, 0.1667, 0.1834], ["Ga", 0.0, 0.5, 0.226], ["Ga", 0.1667, 0.8333, 0.226], ["Ga", 0.0, 0.0, 0.226], ["Ga", 0.1667, 0.3333, 0.226], ["Ga", 0.3333, 0.6667, 0.226], ["Ga", 0.3333, 0.1667, 0.226], ["Ga", 0.5, 0.5, 0.226], ["Ga", 0.6667, 0.8333, 0.226], ["Ga", 0.5, 0.0, 0.226], ["Ga", 0.6667, 0.3333, 0.226], ["Ga", 0.8333, 0.6667, 0.226], ["Ga", 0.8333, 0.1667, 0.226], ["N", 0.1667, 0.6667, 0.2399], ["N", 0.3333, 1.0, 0.2399], ["N", 0.1667, 0.1667, 0.2399], ["N", 0.3333, 0.5, 0.2399], ["N", 0.5, 0.8333, 0.2399], ["N", 0.5, 0.3333, 0.2399], ["N", 0.6667, 0.6667, 0.2399], ["N", 0.8333, 1.0, 0.2399], ["N", 0.6667, 0.1667, 0.2399], ["N", 0.8333, 0.5, 0.2399], ["N", 0.0, 0.8333, 0.2399], ["N", 1.0, 0.3333, 0.2399], ["H", 0.3333, 1.0, 0.2621], ["H", 0.1667, 0.1667, 0.2621], ["H", 0.3333, 0.5, 0.2621], ["H", 0.5, 0.8333, 0.2621], ["H", 0.6667, 0.6667, 0.2621], ["H", 0.6667, 0.1667, 0.2621], ["H", 0.8333, 0.5, 0.2621], ["H", 0.0, 0.8333, 0.2621], ["H", 1.0, 0.3333, 0.2621], ["O", 0.2158, 0.5668, 0.793], ["Ti", 0.5017, 0.8402, 0.6774], ["O", 0.6605, 0.5212, 0.7953], ["O", 0.7519, 0.7432, 0.8914], ["O", 0.3958, 0.4493, 0.7175], ["O", 0.2334, 0.2017, 0.7067], ["O", 0.8697, 0.0379, 0.7738], ["O", 0.1296, 0.3293, 0.6501], ["O", 0.5572, 0.7337, 0.6984], ["O", 0.0096, 0.6188, 0.9027], ["O", 0.7897, 0.1922, 0.7475], ["O", 0.8969, 0.3643, 0.791], ["O", 0.5512, 0.2529, 0.7544], ["Tb", 0.183, 0.6827, 0.9334], ["O", 0.0412, 0.1393, 0.8652], ["Ti", 0.4303, 0.8869, 0.8833], ["O", 0.8437, 0.5402, 0.7501], ["O", 0.6525, 0.8152, 0.6497], ["Ti", 0.6094, 0.1481, 0.733], ["O", 0.2451, 0.1028, 0.8532], ["O", 0.1977, 0.3452, 0.9618], ["Ti", 0.4759, 0.6523, 0.9399], ["O", 0.3088, 0.8636, 0.7857], ["O", 0.9924, 0.2103, 0.7038], ["Ti", 0.9819, 0.9541, 0.7824], ["Ti", 0.5821, 0.9636, 0.8272], ["Tb", 0.5788, 0.4711, 0.7481], ["O", 0.3398, 0.4657, 0.8293], ["O", 0.817, 0.6557, 0.6498], ["O", 0.4202, 0.7458, 0.909], ["O", 0.1332, 0.4718, 0.7004], ["Tb", 0.8869, 0.577, 0.8001], ["Tb", 0.5003, 0.2115, 0.8705], ["O", 0.6662, 0.5, 0.6977], ["Tb", 0.9691, 0.4313, 0.7399], ["O", 0.1679, 0.0711, 0.7915], ["O", 0.5412, 0.184, 0.6975], ["Ti", 0.4995, 0.4392, 0.8156], ["O", 0.0984, 0.7016, 0.822], ["Tb", 0.8315, 0.0221, 0.7247], ["O", 0.4136, 0.5084, 0.9099], ["Ti", 0.726, 0.5858, 0.8724], ["O", 0.8043, 0.1337, 0.9645], ["Tb", 0.8206, 0.4593, 0.9314], ["O", 0.0403, 0.9328, 0.8979], ["O", 0.285, 0.0042, 0.7442], ["Ti", 0.3075, 0.847, 0.7441], ["Ti", 0.1125, 0.1212, 0.8296], ["O", 0.9523, 0.9508, 0.824], ["Ti", 0.2082, 0.3611, 0.7175], ["O", 0.4779, 0.7957, 0.8119], ["Ti", 0.1666, 0.1107, 0.8892], ["O", 0.3926, 0.3993, 0.7804], ["O", 0.1469, 0.3662, 0.7534], ["Ti", 0.8127, 0.1742, 0.7914], ["O", 0.5426, 0.0671, 0.9027], ["O", 0.6444, 0.7865, 0.957], ["O", 0.9922, 0.0306, 0.9595], ["O", 0.7805, 0.0663, 0.8286], ["Tb", 0.1656, 0.683, 0.683], ["O", 0.2018, 0.8523, 0.9593], ["O", 0.4838, 0.2722, 0.8245], ["O", 0.3718, 0.8333, 0.7033], ["Ti", 0.6564, 0.6831, 0.6746], ["Tb", 0.3742, 0.0453, 0.9381], ["O", 0.8258, 0.265, 0.9172], ["Tb", 0.4482, 0.3208, 0.6804], ["O", 0.3415, 0.1824, 0.6483], ["O", 0.6726, 0.3333, 0.6506], ["O", 0.8269, 0.3474, 0.6973], ["O", 0.4755, 0.496, 0.9602], ["O", 0.4616, 0.0098, 0.8477], ["Ti", 0.8074, 0.4881, 0.6784], ["O", 0.3591, 0.1954, 0.9056], ["O", 0.6227, 0.1077, 0.7977], ["Ti", 0.1681, 0.0291, 0.7205], ["O", 0.8654, 0.6357, 0.8474], ["Tb", 0.8215, 0.9587, 0.8668], ["O", 0.8413, 0.6606, 0.9566], ["O", 0.5871, 0.8686, 0.8641], ["O", 0.5763, 0.5514, 0.8504], ["O", 0.9477, 0.6398, 0.6976], ["Ti", 0.9805, 0.8251, 0.6676], ["Tb", 0.0873, 0.7611, 0.8678], ["Ti", 0.8798, 0.7173, 0.7352], ["O", 0.3534, 0.7157, 0.6524], ["O", 0.2737, 0.8798, 0.9002], ["O", 0.991, 0.9669, 0.6484], ["Tb", 0.9965, 0.2274, 0.9385], ["O", 0.3361, 0.1992, 0.9615], ["Tb", 0.4101, 0.1024, 0.788], ["O", 0.5277, 0.0056, 0.9585], ["Ti", 0.6571, 0.1613, 0.6707], ["O", 0.1074, 0.783, 0.6469], ["O", 0.9499, 0.7772, 0.7761], ["Ti", 0.2712, 0.7243, 0.8133], ["Ti", 0.3311, 0.3356, 0.9373], ["O", 0.0135, 0.4947, 0.9578], ["O", 0.1529, 0.6833, 0.7374], ["O", 0.6539, 0.3112, 0.9586], ["Ti", 0.9959, 0.3244, 0.6722], ["O", 0.5214, 0.5212, 0.6525], ["O", 0.7975, 0.0153, 0.9132], ["Ti", 0.2331, 0.4107, 0.7936], ["O", 0.8304, 0.1934, 0.6504], ["O", 0.1708, 0.254, 0.9119], ["Tb", 0.4298, 0.6195, 0.8667], ["O", 0.5079, 0.9815, 0.7479], ["O", 0.664, 0.0352, 0.6979], ["Tb", 0.8593, 0.8453, 0.9341], ["O", 0.7202, 0.6972, 0.7439], ["O", 0.8359, 0.8036, 0.6953], ["O", 0.6756, 0.4172, 0.8897], ["O", 0.3387, 0.6511, 0.9616], ["O", 0.2963, 0.7254, 0.8569], ["O", 0.1349, 0.9, 0.6947], ["O", 0.0907, 0.2559, 0.8099], ["Ti", 0.6969, 0.0964, 0.931], ["O", 0.9951, 0.9557, 0.738], ["O", 0.9894, 0.4903, 0.653], ["O", 0.5332, 0.0063, 0.6494]]}, "structure_after_r2scan": {"lattice_angstrom": [[9.567, 5.524, 0.0], [-9.567, 5.524, 0.0], [0.0, 0.0, 45.97]], "sites_fractional": [["Ga", 0.9995, 0.5002, 0.6121], ["Ga", 0.1613, 0.8289, 0.6092], ["Ga", 0.0006, 1.0, 0.6092], ["Ga", 0.1642, 0.3325, 0.6107], ["Ga", 0.3365, 0.6716, 0.6125], ["Ga", 0.3321, 0.1664, 0.6105], ["Ga", 0.5018, 0.502, 0.6119], ["Ga", 0.6671, 0.8334, 0.6097], ["Ga", 0.4991, 0.9989, 0.6091], ["Ga", 0.6652, 0.3343, 0.61], ["Ga", 0.8315, 0.6652, 0.6089], ["Ga", 0.8328, 0.1695, 0.6097], ["N", 0.1676, 0.6634, 0.597], ["N", 0.3308, 0.9966, 0.5968], ["N", 0.1653, 0.1678, 0.5962], ["N", 0.3338, 0.502, 0.5986], ["N", 0.5008, 0.8335, 0.5961], ["N", 0.5008, 0.3364, 0.5964], ["N", 0.6658, 0.6668, 0.596], ["N", 0.8329, 0.0023, 0.5969], ["N", 0.665, 0.1676, 0.5961], ["N", 0.8342, 0.4995, 0.5967], ["N", 0.9969, 0.8319, 0.5949], ["N", 0.999, 0.3351, 0.5962], ["Ga", 0.1669, 0.6655, 0.5544], ["Ga", 0.3329, 0.9996, 0.5541], ["Ga", 0.1666, 0.1672, 0.554], ["Ga", 0.3337, 0.5006, 0.555], ["Ga", 0.4996, 0.8328, 0.5538], ["Ga", 0.5004, 0.3343, 0.5542], ["Ga", 0.6663, 0.6662, 0.5538], ["Ga", 0.8333, 0.0004, 0.554], ["Ga", 0.6666, 0.1671, 0.5537], ["Ga", 0.834, 0.4998, 0.5541], ["Ga", 0.9995, 0.833, 0.5532], ["Ga", 0.0001, 0.3341, 0.5541], ["N", 0.0, 0.5, 0.5399], ["N", 0.1667, 0.8333, 0.5399], ["N", 0.0, 0.0, 0.5399], ["N", 0.1667, 0.3333, 0.5399], ["N", 0.3333, 0.6667, 0.5399], ["N", 0.3333, 0.1667, 0.5399], ["N", 0.5, 0.5, 0.5399], ["N", 0.6667, 0.8333, 0.5399], ["N", 0.5, 0.0, 0.5399], ["N", 0.6667, 0.3333, 0.5399], ["N", 0.8333, 0.6667, 0.5399], ["N", 0.8333, 0.1667, 0.5399], ["Ga", 0.0, 0.5, 0.4973], ["Ga", 0.1667, 0.8333, 0.4973], ["Ga", 0.0, 0.0, 0.4973], ["Ga", 0.1667, 0.3333, 0.4973], ["Ga", 0.3333, 0.6667, 0.4973], ["Ga", 0.3333, 0.1667, 0.4973], ["Ga", 0.5, 0.5, 0.4973], ["Ga", 0.6667, 0.8333, 0.4973], ["Ga", 0.5, 0.0, 0.4973], ["Ga", 0.6667, 0.3333, 0.4973], ["Ga", 0.8333, 0.6667, 0.4973], ["Ga", 0.8333, 0.1667, 0.4973], ["N", 0.1667, 0.6667, 0.4834], ["N", 0.3333, 1.0, 0.4834], ["N", 0.1667, 0.1667, 0.4834], ["N", 0.3333, 0.5, 0.4834], ["N", 0.5, 0.8333, 0.4834], ["N", 0.5, 0.3333, 0.4834], ["N", 0.6667, 0.6667, 0.4834], ["N", 0.8333, 1.0, 0.4834], ["N", 0.6667, 0.1667, 0.4834], ["N", 0.8333, 0.5, 0.4834], ["N", 0.0, 0.8333, 0.4834], ["N", 1.0, 0.3333, 0.4834], ["Ga", 0.1667, 0.6667, 0.4409], ["Ga", 0.3333, 1.0, 0.4409], ["Ga", 0.1667, 0.1667, 0.4409], ["Ga", 0.3333, 0.5, 0.4409], ["Ga", 0.5, 0.8333, 0.4409], ["Ga", 0.5, 0.3333, 0.4409], ["Ga", 0.6667, 0.6667, 0.4409], ["Ga", 0.8333, 1.0, 0.4409], ["Ga", 0.6667, 0.1667, 0.4409], ["Ga", 0.8333, 0.5, 0.4409], ["Ga", 0.0, 0.8333, 0.4409], ["Ga", 1.0, 0.3333, 0.4409], ["N", 0.0, 0.5, 0.4269], ["N", 0.1667, 0.8333, 0.4269], ["N", 0.0, 0.0, 0.4269], ["N", 0.1667, 0.3333, 0.4269], ["N", 0.3333, 0.6667, 0.4269], ["N", 0.3333, 0.1667, 0.4269], ["N", 0.5, 0.5, 0.4269], ["N", 0.6667, 0.8333, 0.4269], ["N", 0.5, 0.0, 0.4269], ["N", 0.6667, 0.3333, 0.4269], ["N", 0.8333, 0.6667, 0.4269], ["N", 0.8333, 0.1667, 0.4269], ["Ga", 0.0, 0.5, 0.3844], ["Ga", 0.1667, 0.8333, 0.3844], ["Ga", 0.0, 0.0, 0.3844], ["Ga", 0.1667, 0.3333, 0.3844], ["Ga", 0.3333, 0.6667, 0.3844], ["Ga", 0.3333, 0.1667, 0.3844], ["Ga", 0.5, 0.5, 0.3844], ["Ga", 0.6667, 0.8333, 0.3844], ["Ga", 0.5, 0.0, 0.3844], ["Ga", 0.6667, 0.3333, 0.3844], ["Ga", 0.8333, 0.6667, 0.3844], ["Ga", 0.8333, 0.1667, 0.3844], ["N", 0.1667, 0.6667, 0.3704], ["N", 0.3333, 1.0, 0.3704], ["N", 0.1667, 0.1667, 0.3704], ["N", 0.3333, 0.5, 0.3704], ["N", 0.5, 0.8333, 0.3704], ["N", 0.5, 0.3333, 0.3704], ["N", 0.6667, 0.6667, 0.3704], ["N", 0.8333, 1.0, 0.3704], ["N", 0.6667, 0.1667, 0.3704], ["N", 0.8333, 0.5, 0.3704], ["N", 0.0, 0.8333, 0.3704], ["N", 1.0, 0.3333, 0.3704], ["H", 0.3333, 1.0, 0.3482], ["H", 0.1667, 0.1667, 0.3482], ["H", 0.3333, 0.5, 0.3482], ["H", 0.5, 0.8333, 0.3482], ["H", 0.6667, 0.6667, 0.3482], ["H", 0.6667, 0.1667, 0.3482], ["H", 0.8333, 0.5, 0.3482], ["H", 0.0, 0.8333, 0.3482], ["H", 1.0, 0.3333, 0.3482], ["Ga", 0.0005, 0.4964, 0.9979], ["Ga", 0.1695, 0.8371, 0.9994], ["Ga", 0.0008, 0.0061, 0.999], ["Ga", 0.1733, 0.3365, 0.0023], ["Ga", 0.3334, 0.6652, 0.0023], ["Ga", 0.3343, 0.1738, 0.002], ["Ga", 0.5009, 0.4999, 0.0005], ["Ga", 0.6645, 0.8286, 0.9988], ["Ga", 0.5075, 0.0019, 0.9991], ["Ga", 0.6634, 0.3288, 0.9981], ["Ga", 0.8355, 0.6638, 0.9975], ["Ga", 0.8269, 0.1607, 0.0037], ["N", 0.1653, 0.6663, 0.0132], ["N", 0.3385, 0.0047, 0.0128], ["N", 0.1658, 0.1669, 0.0152], ["N", 0.3369, 0.5021, 0.0157], ["N", 0.5018, 0.8333, 0.0136], ["N", 0.5028, 0.3368, 0.0145], ["N", 0.6696, 0.6655, 0.0131], ["N", 0.8292, 0.9931, 0.0145], ["N", 0.6645, 0.1671, 0.0154], ["N", 0.8345, 0.4976, 0.0124], ["N", 0.0011, 0.8358, 0.0122], ["N", 0.0008, 0.331, 0.0134], ["Ga", 0.1656, 0.6664, 0.0561], ["Ga", 0.3345, 0.0006, 0.0559], ["Ga", 0.166, 0.166, 0.0571], ["Ga", 0.3344, 0.5003, 0.0574], ["Ga", 0.5013, 0.8342, 0.0563], ["Ga", 0.5013, 0.3343, 0.0566], ["Ga", 0.6676, 0.6667, 0.0558], ["Ga", 0.8326, 0.998, 0.0566], ["Ga", 0.6654, 0.1671, 0.057], ["Ga", 0.8333, 0.4996, 0.0553], ["Ga", 0.9996, 0.8335, 0.0553], ["Ga", 0.0003, 0.3339, 0.0564], ["N", 0.0, 0.5, 0.0704], ["N", 0.1667, 0.8333, 0.0704], ["N", 0.0, 0.0, 0.0704], ["N", 0.1667, 0.3333, 0.0704], ["N", 0.3333, 0.6667, 0.0704], ["N", 0.3333, 0.1667, 0.0704], ["N", 0.5, 0.5, 0.0704], ["N", 0.6667, 0.8333, 0.0704], ["N", 0.5, 0.0, 0.0704], ["N", 0.6667, 0.3333, 0.0704], ["N", 0.8333, 0.6667, 0.0704], ["N", 0.8333, 0.1667, 0.0704], ["Ga", 0.0, 0.5, 0.113], ["Ga", 0.1667, 0.8333, 0.113], ["Ga", 0.0, 0.0, 0.113], ["Ga", 0.1667, 0.3333, 0.113], ["Ga", 0.3333, 0.6667, 0.113], ["Ga", 0.3333, 0.1667, 0.113], ["Ga", 0.5, 0.5, 0.113], ["Ga", 0.6667, 0.8333, 0.113], ["Ga", 0.5, 0.0, 0.113], ["Ga", 0.6667, 0.3333, 0.113], ["Ga", 0.8333, 0.6667, 0.113], ["Ga", 0.8333, 0.1667, 0.113], ["N", 0.1667, 0.6667, 0.1269], ["N", 0.3333, 1.0, 0.1269], ["N", 0.1667, 0.1667, 0.1269], ["N", 0.3333, 0.5, 0.1269], ["N", 0.5, 0.8333, 0.1269], ["N", 0.5, 0.3333, 0.1269], ["N", 0.6667, 0.6667, 0.1269], ["N", 0.8333, 1.0, 0.1269], ["N", 0.6667, 0.1667, 0.1269], ["N", 0.8333, 0.5, 0.1269], ["N", 0.0, 0.8333, 0.1269], ["N", 1.0, 0.3333, 0.1269], ["Ga", 0.1667, 0.6667, 0.1695], ["Ga", 0.3333, 1.0, 0.1695], ["Ga", 0.1667, 0.1667, 0.1695], ["Ga", 0.3333, 0.5, 0.1695], ["Ga", 0.5, 0.8333, 0.1695], ["Ga", 0.5, 0.3333, 0.1695], ["Ga", 0.6667, 0.6667, 0.1695], ["Ga", 0.8333, 1.0, 0.1695], ["Ga", 0.6667, 0.1667, 0.1695], ["Ga", 0.8333, 0.5, 0.1695], ["Ga", 0.0, 0.8333, 0.1695], ["Ga", 1.0, 0.3333, 0.1695], ["N", 0.0, 0.5, 0.1834], ["N", 0.1667, 0.8333, 0.1834], ["N", 0.0, 0.0, 0.1834], ["N", 0.1667, 0.3333, 0.1834], ["N", 0.3333, 0.6667, 0.1834], ["N", 0.3333, 0.1667, 0.1834], ["N", 0.5, 0.5, 0.1834], ["N", 0.6667, 0.8333, 0.1834], ["N", 0.5, 0.0, 0.1834], ["N", 0.6667, 0.3333, 0.1834], ["N", 0.8333, 0.6667, 0.1834], ["N", 0.8333, 0.1667, 0.1834], ["Ga", 0.0, 0.5, 0.226], ["Ga", 0.1667, 0.8333, 0.226], ["Ga", 0.0, 0.0, 0.226], ["Ga", 0.1667, 0.3333, 0.226], ["Ga", 0.3333, 0.6667, 0.226], ["Ga", 0.3333, 0.1667, 0.226], ["Ga", 0.5, 0.5, 0.226], ["Ga", 0.6667, 0.8333, 0.226], ["Ga", 0.5, 0.0, 0.226], ["Ga", 0.6667, 0.3333, 0.226], ["Ga", 0.8333, 0.6667, 0.226], ["Ga", 0.8333, 0.1667, 0.226], ["N", 0.1667, 0.6667, 0.2399], ["N", 0.3333, 1.0, 0.2399], ["N", 0.1667, 0.1667, 0.2399], ["N", 0.3333, 0.5, 0.2399], ["N", 0.5, 0.8333, 0.2399], ["N", 0.5, 0.3333, 0.2399], ["N", 0.6667, 0.6667, 0.2399], ["N", 0.8333, 1.0, 0.2399], ["N", 0.6667, 0.1667, 0.2399], ["N", 0.8333, 0.5, 0.2399], ["N", 0.0, 0.8333, 0.2399], ["N", 1.0, 0.3333, 0.2399], ["H", 0.3333, 1.0, 0.2621], ["H", 0.1667, 0.1667, 0.2621], ["H", 0.3333, 0.5, 0.2621], ["H", 0.5, 0.8333, 0.2621], ["H", 0.6667, 0.6667, 0.2621], ["H", 0.6667, 0.1667, 0.2621], ["H", 0.8333, 0.5, 0.2621], ["H", 0.0, 0.8333, 0.2621], ["H", 1.0, 0.3333, 0.2621], ["O", 0.206, 0.5664, 0.794], ["Ti", 0.5047, 0.8393, 0.6775], ["O", 0.659, 0.5266, 0.7955], ["O", 0.7441, 0.7415, 0.8922], ["O", 0.3942, 0.4493, 0.7175], ["O", 0.2341, 0.2017, 0.7071], ["O", 0.8665, 0.0347, 0.7744], ["O", 0.13, 0.3278, 0.6502], ["O", 0.5596, 0.7322, 0.6985], ["O", 0.0045, 0.6225, 0.903], ["O", 0.7919, 0.1932, 0.7479], ["O", 0.8924, 0.3631, 0.7916], ["O", 0.5539, 0.2589, 0.7547], ["Tb", 0.1814, 0.684, 0.9329], ["O", 0.0392, 0.1473, 0.865], ["Ti", 0.4253, 0.8901, 0.8835], ["O", 0.8421, 0.543, 0.7504], ["O", 0.654, 0.8146, 0.6499], ["Ti", 0.6133, 0.1562, 0.7332], ["O", 0.2453, 0.112, 0.854], ["O", 0.1957, 0.3487, 0.9622], ["Ti", 0.4733, 0.6547, 0.9399], ["O", 0.3141, 0.8649, 0.7857], ["O", 0.9915, 0.2085, 0.7036], ["Ti", 0.9825, 0.9558, 0.7832], ["Ti", 0.5794, 0.9624, 0.8277], ["Tb", 0.5788, 0.4768, 0.7481], ["O", 0.3331, 0.4622, 0.8296], ["O", 0.8182, 0.6549, 0.6499], ["O", 0.4147, 0.7495, 0.9095], ["O", 0.1294, 0.4698, 0.7006], ["Tb", 0.8847, 0.5779, 0.8005], ["Tb", 0.492, 0.2131, 0.8706], ["O", 0.6679, 0.5022, 0.6977], ["Tb", 0.969, 0.4333, 0.7398], ["O", 0.1687, 0.074, 0.7924], ["O", 0.5417, 0.183, 0.6977], ["Ti", 0.4962, 0.4424, 0.8152], ["O", 0.0973, 0.7113, 0.8221], ["Tb", 0.8297, 0.0192, 0.7251], ["O", 0.4078, 0.5116, 0.9101], ["Ti", 0.7193, 0.587, 0.8724], ["O", 0.7994, 0.1346, 0.9646], ["Tb", 0.8139, 0.461, 0.9313], ["O", 0.0299, 0.9359, 0.8965], ["O", 0.2837, 0.0054, 0.7449], ["Ti", 0.31, 0.8499, 0.7437], ["Ti", 0.1125, 0.1267, 0.8296], ["O", 0.9548, 0.9526, 0.8251], ["Ti", 0.207, 0.3613, 0.7175], ["O", 0.473, 0.7882, 0.8147], ["Ti", 0.1608, 0.1169, 0.8894], ["O", 0.391, 0.4059, 0.7802], ["O", 0.1463, 0.3688, 0.7534], ["Ti", 0.8122, 0.1738, 0.7917], ["O", 0.5369, 0.07, 0.903], ["O", 0.6423, 0.788, 0.9574], ["O", 0.9899, 0.0344, 0.9598], ["O", 0.7772, 0.0629, 0.8291], ["Tb", 0.1679, 0.683, 0.6833], ["O", 0.1986, 0.8518, 0.9596], ["O", 0.4824, 0.2765, 0.8242], ["O", 0.3758, 0.834, 0.7038], ["Ti", 0.6577, 0.6808, 0.6744], ["Tb", 0.3709, 0.0481, 0.9387], ["O", 0.8187, 0.2665, 0.9171], ["Tb", 0.4485, 0.3187, 0.6806], ["O", 0.3389, 0.177, 0.6487], ["O", 0.6709, 0.3312, 0.651], ["O", 0.8251, 0.3448, 0.6978], ["O", 0.4747, 0.4985, 0.9601], ["O", 0.4586, 0.0111, 0.8475], ["Ti", 0.8084, 0.4865, 0.6785], ["O", 0.3524, 0.1995, 0.9063], ["O", 0.622, 0.1065, 0.7983], ["Ti", 0.1675, 0.0286, 0.7206], ["O", 0.8607, 0.6372, 0.8479], ["Tb", 0.8213, 0.959, 0.8673], ["O", 0.8405, 0.6617, 0.9572], ["O", 0.5838, 0.8728, 0.8655], ["O", 0.5732, 0.5577, 0.8498], ["O", 0.9482, 0.6353, 0.698], ["Ti", 0.9818, 0.8245, 0.6675], ["Tb", 0.0821, 0.7688, 0.8682], ["Ti", 0.8808, 0.7206, 0.7353], ["O", 0.3544, 0.7145, 0.6527], ["O", 0.2688, 0.8845, 0.9008], ["O", 0.9905, 0.9655, 0.6484], ["Tb", 0.9922, 0.2384, 0.9389], ["O", 0.3323, 0.2021, 0.962], ["Tb", 0.4125, 0.1043, 0.7879], ["O", 0.5239, 0.0046, 0.9588], ["Ti", 0.6568, 0.1579, 0.6705], ["O", 0.1083, 0.7826, 0.6471], ["O", 0.9509, 0.7795, 0.7765], ["Ti", 0.2667, 0.7269, 0.8138], ["Ti", 0.327, 0.3379, 0.9376], ["O", 0.0099, 0.4884, 0.9573], ["O", 0.1553, 0.6858, 0.7377], ["O", 0.6477, 0.3106, 0.9591], ["Ti", 0.9956, 0.3221, 0.6721], ["O", 0.5229, 0.5194, 0.6524], ["O", 0.7954, 0.0187, 0.9136], ["Ti", 0.2297, 0.4138, 0.7939], ["O", 0.8298, 0.1929, 0.6503], ["O", 0.1655, 0.2586, 0.9122], ["Tb", 0.4258, 0.6253, 0.8664], ["O", 0.5102, 0.9904, 0.7482], ["O", 0.6641, 0.0313, 0.6972], ["Tb", 0.8572, 0.8472, 0.9345], ["O", 0.7232, 0.7044, 0.7445], ["O", 0.8386, 0.8025, 0.6955], ["O", 0.6682, 0.4191, 0.8899], ["O", 0.3363, 0.6518, 0.9619], ["O", 0.2889, 0.7288, 0.8578], ["O", 0.133, 0.8961, 0.6955], ["O", 0.0848, 0.2563, 0.8092], ["Ti", 0.6921, 0.0962, 0.931], ["O", 0.9964, 0.9574, 0.7385], ["O", 0.9877, 0.4881, 0.6531], ["O", 0.5321, 0.0045, 0.6494]]}, "definitions": "The barrier for holes is the channel's valence edge less the insulator's, and that for electrons is the insulator's conduction edge less the channel's. By our own rule, the glass's valence edge passes over one filled level for every 20 anions, which in oxides usually puts it 0.2 to 0.7 eV under the highest, and with nitrogen can put it further. Its conduction edge passes over up to as many empty levels that are spread over fewer than ten atoms.", "run_times": ["r²SCAN and HSE06 on the channel's crystal in our DFT code (4 atoms): 11 s on 16 vCPUs (Intel Xeon).", "melt, quench and vibrations of the glass with PET-MAD, 6 runs (98 atoms): 2,085 to 2,365 s each on 4 vCPUs (AMD EPYC).", "r²SCAN relaxation of the glass in our DFT code, 6 runs (98 atoms): 110 to 521 s each on 16 vCPUs (AMD EPYC, Intel Xeon).", "levels of the glass in our DFT code, once with HSE06 and twice with dielectric-dependent PBE0, 6 runs (98 atoms): 219 to 518 s each on 16 vCPUs (AMD EPYC, Intel Xeon).", "melt and quench of the insulator on the channel with PET-MAD, 10 runs (289 atoms): 885 to 2,117 s each on 16 vCPUs (AMD EPYC, Intel Xeon).", "r²SCAN relaxation of the stack in our DFT code, 10 runs (379 atoms): 590 to 1,278 s each on 16 vCPUs (AMD EPYC, Intel Xeon)."]}